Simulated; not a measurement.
{"formula": "InSnTe2", "space_group": "R-3m", "property": "Mössbauer parameters", "of": {"nucleus": "119Sn"}, "method": {"name": "r²SCAN+rVV10", "program": "dft", "known_error": "In our tests its isomer shifts missed 27 measured ones by 0.12 mm/s on average, and its splittings were typically a quarter off, and too large for tin(II)."}, "notes": ["The parameters are for atoms at rest. Velocities are for the γ ray of 23.87 keV. The splitting has the sign of eQVzz, for the excited level's tabulated quadrupole moment Q of −132 mb (Stone, IAEA, INDC(NDS)-0833, 2021).", "The isomer shift is against CaSnO₃ or SnO₂, from the density at the nucleus by a straight line that is fitted to the measured shifts of 27 sites. How well it ranks similar crystals hasn't been tested.", "Spin–orbit coupling is left out, which can move the gradients at and beside In, Sn and Te. In our tests it moved some heavy elements' by next to nothing, and Bi's in Bi₂Se₃ by over half."], "values": {"sites": {"Sn": {"isomer_shift_mm_per_s": 3.36, "quadrupole_splitting_mm_per_s": 0.05, "Vzz_1e21_V_per_m2": -0.62, "asymmetry": 0, "Vzz_axis": "along c"}}}, "structure": {"cell": {"a": 4.411, "c": 21.816}, "sites": [["In", "3a", 0, 0, 0], ["Sn", "3b", 0, 0, 0.5], ["Te", "6c", 0, 0, 0.251]], "relaxed_in": "r²SCAN+rVV10", "starting_structure": "a calculated one from the Materials Project"}, "ground_state": {"method": "r²SCAN+rVV10", "program": "dft", "energy_above_hull_meV_per_atom": 40, "magnetic_order": "none"}, "notes_on_the_results": {"notes": ["At Sn, a coarser mesh of k-points changes the quadrupole splitting by 0.01 mm/s.", "By Löwdin's projections, Sn's valence shell holds 1.85 s and 2.01 p electrons, of which the p orbital along the axis of Vzz holds 0.67 electrons, and the two across it 0.67 each on average. These counts move charge from anions to cations, so they compare only between sites with like neighbours, and to about 0.03 electron. In our tests an imbalance of under 0.2 electron followed the gradient poorly. In a few test crystals an s electron was worth about +3.6 mm/s of shift, and a p electron −0.4."]}, "run_times": {"this_property": ["r²SCAN+rVV10 single point with electric field gradients, 2 runs (4 atoms): 13 s (4,000 k-points) and 16 s (8,788 k-points) on 16 vCPUs (AMD EPYC).", "r²SCAN+rVV10 single point (4 atoms, 1,728 k-points): 21 s on 4 vCPUs (AMD EPYC).", "Together these used 9.1 vCPU-minutes."]}}